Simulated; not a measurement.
{"formula": "Cs2KRhF6", "space_group": "Fm-3m", "property": "band gap under pressure", "method": {"name": "r²SCAN, from cells of slightly less and more volume with the shape and atoms relaxed, at 0 K", "program": "dft", "known_error": "In our tests of r²SCAN on nine mostly stiff crystals without moments, the gap's dE/d ln V was on average 1.0 eV from the measured one and its dE/dP 7 meV per GPa, though a soft crystal's error per GPa can be many times that."}, "notes": ["The remaining notes are on the crystal's structure and ground state.", "In our tests on compounds of Rh, Ir, Pd, Pt or Au with oxygen or a halogen, the gap in r²SCAN was typically 30 to 50% narrower than HSE06's, which may itself be too wide."], "structure": {"cell": {"a": 9.062}, "sites": [["Cs", "8c", 0.25, 0.25, 0.25], ["K", "4a", 0, 0, 0], ["Rh", "4b", 0.5, 0.5, 0.5], ["F", "24e", 0.2804, 0, 0]], "relaxed_in": "r²SCAN", "starting_structure": "a calculated one from the Materials Project"}, "values": {"gap_slope_with_pressure_meV_per_GPa": 35.7, "gap_slope_with_log_volume_eV": -1.45, "least_direct_gap_slope_with_log_volume_eV": -1.45, "hydrostatic_bulk_modulus_GPa": 40.8}, "ground_state": {"method": "r²SCAN", "program": "dft", "energy_above_hull_meV_per_atom": 0, "band_gap_eV": 2.75, "magnetic_order": "none"}, "notes_on_the_results": {"notes": ["With 2% less and more volume (steps of 0.02 in ln V), and the shape and atoms relaxed, the pressure changes by +0.86 and −0.77 GPa, which is a bulk modulus of 40.8 GPa.", "The r²SCAN gap changes by +30 meV when squeezed and by −28 meV when stretched, so dE/d ln V is −1.45 eV and dE/dP is 35.7 meV per GPa.", "The gap stays direct, so the least direct gap has nearly the same slope."]}, "run_times": {"this_property": ["r²SCAN relaxation in a fixed cell, 3 runs (10 atoms, 6×6×6 k-mesh): from 13 s (1 step) to 17 s (3 steps) on 4 vCPUs (AMD EPYC), summing to 44 s.", "r²SCAN single point with band energies, 3 runs (10 atoms, 4×4×4 k-mesh, bands at 22 k-points): 8 to 9 s each on 4 vCPUs (AMD EPYC), summing to 26 s.", "Together these used 4.7 vCPU-minutes."]}}